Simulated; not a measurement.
{"formula": "V5IrPt4", "space_group": "P4/mmm", "property": "orbital make-up of the electronic states", "method": {"name": "r²SCAN, with Löwdin's projections of the states", "program": "our DFT code", "known_error": "In our tests on 61 crystals, our DFT code and VASP agreed within 0.05 eV on a centre and 1 point on a share nine times in ten, but another choice of orbitals often changes a share by 10 to 60% of itself, and typically moves a centre by 0.1 eV, or by 0.3 for an early metal's d and 0.7 for a metal's p."}, "notes": ["Our DFT code projects the states on free atoms' orbitals, made orthogonal by Löwdin's method, and our own script averages over energy, so counts and shares are approximate.", "A shell's centre is the mean energy of the middle 80% of its filled states, over all its element's atoms, and its marks are the means around their 10% and 90% points. Its count includes its share of the bonds, so a formally empty shell has one too.", "Energies are from the Fermi level, and states are counted down to −12 eV, or −17 for V 3d. A shell may have gaps between its marks, so its centre is a mean and needn't be a level. Weight in a distant band can pull a mark far out, and the centre too.", "Densities of states are of both spins, and are converged to about 5%, except beside narrow peaks and in dips. Those at the Fermi level are averaged over about 0.1 eV, so beside a steep edge they take in its tail.", "The rest of the states lies in shells that aren't named, such as most elements' outer s, or in no orbital, as between the atoms. Most metals' empty p shells aren't projected on, so their neighbours' counts and shares take in part of that weight.", "These states are calculated without spin–orbit coupling, which would split Ir 5d and Pt 5d.", "The remaining notes are on the crystal's structure and ground state.", "r²SCAN can give a metal moments that are too large, or that the real one lacks, and can choose the wrong order."], "values": {"filled_shells": {"V 3d": {"electrons_per_atom": 3.9, "centre_eV": -1.9, "lower_mark_eV": -5.3, "upper_mark_eV": -0.3}, "Ir 5d": {"electrons_per_atom": 7.9, "centre_eV": -3.55, "lower_mark_eV": -5.6, "upper_mark_eV": -1.2}, "Pt 5d": {"electrons_per_atom": 8.8, "centre_eV": -4.32, "lower_mark_eV": -6.2, "upper_mark_eV": -2.1}}, "states_at_the_fermi_level_per_eV_per_atom": 0.64, "mean_states_per_eV_per_atom_in_ranges_from_the_fermi_level": {"−1.5 to 0 eV": 1.03, "−0.3 to 0 eV": 0.81, "0 to 0.3 eV": 0.75, "0 to 1.5 eV": 0.9}, "shares_at_the_fermi_level_percent": {"V 3d": 73, "Pt 5d": 12, "Ir 5d": 6, "the rest": 9}, "states_at_the_fermi_level_per_eV_per_atom_of_its_element": {"V 3d": 0.93, "Ir 5d": 0.37, "Pt 5d": 0.19}}, "structure": {"cell": {"a": 2.712, "c": 19.181}, "sites": [["V", "1a", 0, 0, 0], ["V", "2g", 0, 0, 0.2019], ["V", "2g", 0, 0, 0.4047], ["Ir", "1d", 0.5, 0.5, 0.5], ["Pt", "2h", 0.5, 0.5, 0.1012], ["Pt", "2h", 0.5, 0.5, 0.302]], "relaxed_in": "r²SCAN", "starting_structure": "a calculated one from the Alexandria database"}, "ground_state": {"method": "r²SCAN", "program": "our DFT code", "energy_above_hull_meV_per_atom": 41, "magnetic_order": "antiferromagnetic"}, "repeats": [{"of": "the analysis of the shells", "report": ["VASP has no result, since this run didn't finish."]}, {"of": "the analysis of the Fermi level", "report": ["VASP has no result, since this run didn't finish."]}], "notes_on_the_results": {"notes": ["Within 1.5 eV of the Fermi level the density of states, per eV and atom and averaged over about 0.1 eV, is highest (1.69) at the upper end of that range. Within 1.5 eV of the Fermi level it is lowest (0.63) at +0.05 eV."]}, "run_times": {"this_property": ["Our DFT code, r²SCAN single point with density of states (20 atoms, 243 k-points, 1,156-point k-mesh for the density of states, spin-polarised): 64 s on 16 vCPUs (AMD EPYC)."]}}